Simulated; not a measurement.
{"formula": "Sc3Pd2Ga9", "space_group": "Immm", "property": "orbital make-up of the electronic states", "method": {"name": "r²SCAN, with Löwdin's projections of the states", "program": "our DFT code", "known_error": "In our tests on 61 crystals, our DFT code and VASP agreed within 0.05 eV on a centre and 1 point on a share nine times in ten, but another choice of orbitals often changes a share by 10 to 60% of itself, and typically moves a centre by 0.1 eV, or by 0.3 for an early metal's d and 0.7 for a metal's p."}, "notes": ["Our DFT code projects the states on free atoms' orbitals, made orthogonal by Löwdin's method, and our own script averages over energy, so counts and shares are approximate.", "A shell's centre is the mean energy of the middle 80% of its filled states, over all its element's atoms, and its marks are the means around their 10% and 90% points. Its count includes its share of the bonds, so a formally empty shell has one too.", "Energies are from the Fermi level, and states are counted down to −12 eV, or −17 for Sc 3d, Ga 4s and Ga 4p. A shell may have gaps between its marks, so its centre is a mean and needn't be a level. Weight in a distant band can pull a mark far out, and the centre too.", "Densities of states are of both spins, and are converged to about 5%, except beside narrow peaks and in dips. Those at the Fermi level are averaged over about 0.1 eV, so beside a steep edge they take in its tail.", "The rest of the states lies in shells that aren't named, such as most elements' outer s, or in no orbital, as between the atoms. Most metals' empty p shells aren't projected on, so their neighbours' counts and shares take in part of that weight.", "The d shell of Sc is wide enough to take in part of the neighbours' states, so its weight in the filled states and at the Fermi level can be too high."], "structure": {"cell": {"a": 4.135, "b": 9.34, "c": 12.095}, "sites": [["Sc", "2a", 0, 0, 0], ["Sc", "4i", 0, 0, 0.2962], ["Pd", "4h", 0, 0.1784, 0.5], ["Ga", "2d", 0.5, 0, 0.5], ["Ga", "8l", 0, 0.285, 0.1404], ["Ga", "8l", 0, 0.3696, 0.3475]], "relaxed_in": "r²SCAN", "starting_structure": "a calculated one from the Alexandria database"}, "values": {"filled_shells": {"Sc 3d": {"electrons_per_atom": 1.9, "centre_eV": -2.33, "lower_mark_eV": -6.7, "upper_mark_eV": -0.4}, "Pd 4d": {"electrons_per_atom": 9.3, "centre_eV": -4.21, "lower_mark_eV": -5.8, "upper_mark_eV": -2.4}, "Ga 4s": {"electrons_per_atom": 1.0, "centre_eV": -7.71, "lower_mark_eV": -10.8, "upper_mark_eV": -2.9}, "Ga 4p": {"electrons_per_atom": 2.3, "centre_eV": -4.21, "lower_mark_eV": -9.0, "upper_mark_eV": -1.3}}, "states_at_the_fermi_level_per_eV_per_atom": 0.22, "mean_states_per_eV_per_atom_in_ranges_from_the_fermi_level": {"−1.5 to 0 eV": 0.27, "−0.3 to 0 eV": 0.17, "0 to 0.3 eV": 0.52, "0 to 1.5 eV": 0.56}, "shares_at_the_fermi_level_percent": {"Sc 3d": 52, "Ga 4p": 27, "Pd 4d": 9, "Ga 4s": 8, "the rest": 5}, "states_at_the_fermi_level_per_eV_per_atom_of_its_element": {"Sc 3d": 0.53, "Pd 4d": 0.13, "Ga 4s": 0.025, "Ga 4p": 0.09}}, "ground_state": {"method": "r²SCAN", "program": "our DFT code", "energy_above_hull_meV_per_atom": 7, "magnetic_order": "none"}, "notes_on_the_results": {"notes": ["Within 1.5 eV of the Fermi level the density of states, per eV and atom and averaged over about 0.1 eV, is highest (0.79) at the upper end of that range. Within 1.5 eV of the Fermi level it is lowest (0.17) at −0.15 eV."]}, "run_times": {"this_property": ["Our DFT code, r²SCAN single point with density of states (14 atoms, 9×9×9 k-mesh, 17×17×17 k-mesh for the density of states): 2.2 min on 16 vCPUs (AMD EPYC)."]}}